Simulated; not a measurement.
{"material": "amorphous SiO₂/largely crystalline HfO₂ with an oxide layer of 75% Al and 25% Ga", "family": "dipole layers between amorphous silica and largely crystalline hafnia", "design": {"dopant": "Ga", "codopant": "Al", "share": 75}, "added_cations_1e14_per_cm2": {"Al": 5.44, "Ga": 1.81}, "method": "Learned potentials made this structure. NEP89 quenched the two films, and PET-MAD relaxed them, and then, with every mass set to 25 u, melted the middle of the stack at 5000 K, held it at 3200 K for 4.5 ps, cooled it to 1400 K in 9 ps and then to 100 K, and relaxed it. r²SCAN at 500 eV (PAW, Γ point, dipole correction) then relaxed it for up to 12 steps, towards 0.12 eV/Å. Atoms tagged 0 stayed where the potentials put them, and those tagged 2 moved as one body. The undoped stacks' and crystalline oxides' values were calculated beforehand in the DFT code, with the same PAW files. A threshold shift is the vacuum step of a blank, which is the same stack with a layer of HfO₂, less this stack's.", "check_against_measurements": "This method missed its check: for six elements, differences between mean shifts were 0.32 V off, where 0.25 was allowed and predicting no change gives 0.44. That supports a large change's direction, and not its size. The other quantities are unchecked. Measured with Al alone, in other stacks: +40 mV for each 10¹⁴/cm² (Suarez-Segovia et al., IEEE Electron Device Letters), and +0.12 V for 0.56 nm of its oxide (Zheng et al., IEEE Transactions on Electron Devices, 2022). No measured shift was compared for Ga.", "limits": "There is no silicon channel, gate metal or fixed charge, and the layer was put at the interface by hand. The potentials have no explicit long-range electrostatics. PET-MAD's energies favour large dipoles more than r²SCAN's do, so it probably exaggerates differences between layers. The slab's free faces can set its gap. The melt's height is fixed by an assumed volume for each oxide, which the added thickness mostly repeats.", "note": "This is one small glass. Its step scatters from glass to glass by 0.6 to 1.2 V, depending on the layer, so only the mean of many is a prediction. A state's shares are as the DFT code divides it among the atoms, and another division would give other shares.", "zero_of_the_shifts": "The blank only adds HfO₂ to HfO₂, which should shift nothing, yet its vacuum step lies 0.26 ± 0.05 V from that of the stack with no layer, for an unknown cause. So the zero of these shifts is unsure by about that much, and those from the blank were mostly more negative than the measured ones.", "threshold_shift_of_all_cells_V": {"mean": 0.193, "standard_error": 0.076, "cells": 128, "mean_from_the_stack_with_no_layer": 0.458}, "r2SCAN": {"vacuum_step_hafnia_less_silica_eV": 0.623, "slab_gap_eV": 3.724, "highest_filled_state_shares": {"Si": 0.0, "O": 0.95, "Hf": 0.04, "Al": 0.0, "Ga": 0.0}, "lowest_empty_state_shares": {"Si": 0.26, "O": 0.71, "Hf": 0.01, "Al": 0.01, "Ga": 0.01}, "threshold_shift_V": -1.584, "largest_force_left_eV_per_angstrom": 0.079, "dopants": {"Al": {"effective_coordination_number": 4.49, "oxygen_bond_angstrom": 1.822, "share_of_its_oxygens_on_Si": 0.22, "share_of_its_oxygens_on_Hf": 0.85}, "Ga": {"effective_coordination_number": 4.19, "oxygen_bond_angstrom": 1.887, "share_of_its_oxygens_on_Si": 0.33, "share_of_its_oxygens_on_Hf": 0.67}}, "Si_O_Si_bridges": 41, "oxygens_on_one_Si": 13, "O_O_bonds": 0}, "structure_from_the_learned_potentials": {"cell_angstrom": [10.5, 10.5, 28.0], "elements": "Si O Si O O Si Si O Si O O O O Si O Si O O O O Si O Si O O Si Si Si O O O O Si O O Si O O O Si O O O Si O Si O O O O O O O Si Si O O O O O O O Si Si Si O Si O O Si O O Hf Hf Hf Hf Hf O O O Hf Hf O Hf Hf O O O O O O Hf O O O O O O Hf Hf O Hf O O O O O O Hf O O O Hf O Hf O Hf Hf O O O O O Hf O Hf O O O O O Hf Hf O Hf Hf O O O O O O O O Al Al O O O O O O Al O O Ga Al O Ga O Al Al O O", "tags": "11110010100100000000010111100001010100101010001010110011000111111111001122212222211122112112121211111212111212122212112122121212122112212111212211111111111111111111", "positions_angstrom": [[7.816, 5.097, 8.823], [2.619, 5.082, 12.867], [0.641, 0.762, 12.378], [7.847, 8.747, 14.467], [0.617, 8.298, 5.624], [5.634, 7.336, 8.304], [7.203, 4.174, 11.81], [6.863, 6.361, 8.754], [7.635, 8.964, 12.847], [8.092, 10.269, 7.7], [0.619, 5.64, 5.759], [4.985, 8.036, 9.589], [3.835, 1.949, 5.133], [0.667, 4.243, 6.589], [4.625, 6.351, 7.478], [8.202, 0.136, 6.105], [4.425, 3.103, 7.375], [7.179, 9.641, 5.293], [0.771, 4.534, 8.188], [8.822, 2.155, 8.334], [4.677, 1.736, 8.213], [7.677, 4.381, 10.252], [8.435, 2.931, 6.967], [2.516, 8.818, 9.426], [5.679, 4.688, 11.916], [1.615, 4.494, 14.138], [3.601, 1.139, 11.291], [1.352, 7.004, 6.219], [7.817, 1.752, 5.982], [5.42, 7.312, 5.132], [9.778, 3.491, 6.267], [0.314, 9.879, 11.601], [3.579, 0.453, 5.776], [7.375, 2.572, 12.009], [2.006, 3.444, 6.157], [3.765, 8.594, 10.468], [9.753, 10.49, 5.625], [1.272, 7.04, 7.853], [3.445, 7.469, 11.613], [5.799, 8.831, 5.698], [3.993, 10.007, 11.222], [2.869, 7.014, 5.671], [4.321, 1.742, 12.615], [7.788, 0.97, 8.748], [6.238, 1.427, 8.537], [0.658, 9.84, 6.121], [8.135, 4.948, 12.927], [2.009, 0.063, 5.567], [9.311, 5.815, 8.86], [0.725, 9.852, 7.73], [8.088, 0.636, 10.275], [9.868, 1.72, 12.004], [3.978, 0.544, 7.354], [3.627, 3.347, 5.979], [10.271, 8.386, 11.477], [10.45, 8.148, 9.781], [5.976, 8.555, 7.291], [4.214, 4.76, 5.38], [7.401, 4.099, 7.49], [0.663, 7.371, 12.284], [8.726, 8.228, 11.88], [3.976, 1.718, 9.758], [9.136, 4.72, 14.205], [0.413, 5.822, 9.03], [8.312, 1.285, 11.762], [1.379, 2.921, 14.289], [1.094, 8.634, 8.759], [0.157, 5.119, 13.776], [4.566, 9.791, 5.215], [4.319, 6.324, 5.875], [8.992, 3.134, 14.607], [1.36, 5.833, 10.278], [6.888, 4.427, 21.336], [9.476, 2.674, 22.435], [4.225, 9.676, 22.428], [0.311, 1.9, 15.678], [9.478, 9.673, 22.432], [8.329, 0.927, 22.86], [5.479, 6.175, 20.852], [2.757, 6.176, 21.047], [1.642, 4.427, 21.339], [5.388, 6.008, 18.655], [4.18, 4.2, 18.575], [0.149, 2.71, 18.764], [9.475, 6.172, 22.434], [5.519, 4.429, 22.811], [9.476, 4.341, 19.174], [8.99, 6.548, 18.186], [0.269, 7.929, 22.801], [4.558, 2.087, 16.754], [1.022, 0.195, 16.765], [1.642, 7.927, 21.331], [3.724, 9.584, 17.652], [8.327, 4.427, 22.863], [4.337, 1.103, 19.051], [0.268, 4.422, 22.809], [6.735, 4.504, 19.178], [1.592, 0.947, 19.19], [2.428, 4.837, 17.432], [5.405, 9.79, 18.663], [6.892, 0.857, 19.102], [6.891, 7.922, 21.333], [3.968, 6.205, 17.127], [2.755, 2.679, 21.051], [9.706, 3.168, 16.969], [9.578, 0.937, 18.776], [2.891, 0.752, 15.35], [0.23, 2.669, 20.853], [2.982, 0.942, 17.479], [8.009, 6.173, 21.041], [6.161, 8.536, 12.39], [5.476, 2.685, 20.852], [6.892, 0.927, 21.333], [2.754, 9.677, 21.04], [0.422, 9.746, 18.669], [5.518, 0.928, 22.8], [4.501, 8.462, 13.576], [9.85, 7.364, 16.463], [8.329, 7.919, 22.86], [1.434, 4.542, 19.225], [8.004, 2.678, 21.046], [3.078, 7.93, 22.858], [6.758, 9.918, 17.096], [4.225, 2.678, 22.437], [2.694, 8.989, 13.872], [1.639, 0.926, 21.333], [9.32, 9.108, 17.647], [3.078, 0.925, 22.859], [2.374, 5.0, 15.437], [0.227, 9.678, 20.847], [5.519, 7.927, 22.804], [8.249, 4.694, 17.616], [5.546, 2.644, 18.543], [3.078, 4.43, 22.868], [4.227, 6.177, 22.437], [4.583, 1.655, 14.674], [5.478, 9.672, 20.844], [5.156, 9.993, 14.646], [6.598, 1.485, 14.847], [4.87, 3.988, 14.795], [0.234, 6.172, 20.854], [1.034, 7.892, 19.216], [0.269, 0.922, 22.807], [8.001, 9.674, 21.051], [1.651, 9.798, 15.024], [7.865, 2.3, 15.72], [7.083, 3.013, 17.117], [1.679, 2.779, 17.196], [8.86, 5.636, 15.562], [7.885, 0.086, 12.74], [0.765, 6.078, 17.312], [4.817, 6.568, 14.319], [0.06, 6.022, 19.038], [6.066, 7.88, 19.107], [6.42, 5.697, 16.903], [4.547, 4.971, 13.263], [1.993, 6.421, 11.797], [8.797, 0.864, 16.135], [6.938, 10.144, 15.28], [0.591, 0.46, 14.003], [5.025, 5.565, 15.796], [8.276, 0.172, 17.797], [1.997, 1.282, 11.631], [0.652, 8.413, 15.562]]}, "structure_after_r2SCAN": {"cell_angstrom": [10.5, 10.5, 28.0], "elements": "Si O Si O O Si Si O Si O O O O Si O Si O O O O Si O Si O O Si Si Si O O O O Si O O Si O O O Si O O O Si O Si O O O O O O O Si Si O O O O O O O Si Si Si O Si O O Si O O Hf Hf Hf Hf Hf O O O Hf Hf O Hf Hf O O O O O O Hf O O O O O O Hf Hf O Hf O O O O O O Hf O O O Hf O Hf O Hf Hf O O O O O Hf O Hf O O O O O Hf Hf O Hf Hf O O O O O O O O Al Al O O O O O O Al O O Ga Al O Ga O Al Al O O", "tags": "11110010100100000000010111100001010100101010001010110011000111111111001122212222211122112112121211111212111212122212112122121212122112212111212211111111111111111111", "positions_angstrom": [[7.832, 5.113, 8.768], [2.608, 5.031, 12.605], [0.606, 0.763, 12.182], [7.836, 8.649, 14.311], [0.617, 8.298, 5.624], [5.634, 7.336, 8.304], [7.152, 4.125, 11.647], [6.863, 6.361, 8.754], [7.624, 8.901, 12.703], [8.092, 10.269, 7.7], [0.619, 5.64, 5.759], [4.994, 8.079, 9.551], [3.835, 1.949, 5.133], [0.667, 4.243, 6.589], [4.625, 6.351, 7.478], [8.202, 0.136, 6.105], [4.425, 3.103, 7.375], [7.179, 9.641, 5.293], [0.771, 4.534, 8.188], [8.822, 2.155, 8.334], [4.677, 1.736, 8.213], [7.751, 4.323, 10.145], [8.435, 2.931, 6.967], [2.517, 8.832, 9.372], [5.629, 4.635, 11.646], [1.568, 4.425, 13.815], [3.563, 1.17, 11.191], [1.352, 7.004, 6.219], [7.817, 1.752, 5.982], [5.42, 7.312, 5.132], [9.778, 3.491, 6.267], [0.256, 9.921, 11.333], [3.579, 0.453, 5.776], [7.306, 2.525, 11.882], [2.006, 3.444, 6.157], [3.766, 8.628, 10.413], [9.753, 10.49, 5.625], [1.272, 7.04, 7.853], [3.448, 7.48, 11.511], [5.799, 8.831, 5.698], [3.986, 10.046, 11.149], [2.869, 7.014, 5.671], [4.284, 1.853, 12.445], [7.788, 0.97, 8.748], [6.238, 1.427, 8.537], [0.658, 9.84, 6.121], [8.044, 4.956, 12.734], [2.009, 0.063, 5.567], [9.302, 5.85, 8.734], [0.725, 9.852, 7.73], [8.066, 0.558, 10.247], [9.829, 1.733, 11.869], [3.978, 0.544, 7.354], [3.627, 3.347, 5.979], [10.257, 8.405, 11.362], [10.428, 8.08, 9.69], [5.976, 8.555, 7.291], [4.214, 4.76, 5.38], [7.401, 4.099, 7.49], [0.696, 7.48, 12.213], [8.717, 8.195, 11.73], [3.94, 1.754, 9.687], [9.122, 4.693, 13.927], [0.392, 5.843, 8.999], [8.28, 1.259, 11.708], [1.339, 2.854, 13.939], [1.093, 8.627, 8.738], [0.125, 5.063, 13.407], [4.566, 9.791, 5.215], [4.319, 6.324, 5.875], [9.0, 3.105, 14.29], [1.319, 5.845, 10.25], [6.905, 4.437, 20.996], [9.493, 2.684, 22.095], [4.242, 9.686, 22.088], [0.32, 1.866, 15.386], [9.495, 9.683, 22.092], [8.346, 0.937, 22.52], [5.496, 6.184, 20.512], [2.774, 6.186, 20.708], [1.659, 4.437, 20.999], [5.369, 6.02, 18.339], [4.17, 4.217, 18.263], [0.131, 2.713, 18.445], [9.492, 6.182, 22.094], [5.536, 4.439, 22.471], [9.484, 4.35, 18.842], [8.962, 6.56, 17.884], [0.286, 7.938, 22.461], [4.527, 2.122, 16.489], [1.018, 0.168, 16.458], [1.659, 7.937, 20.991], [3.709, 9.583, 17.326], [8.344, 4.437, 22.523], [4.337, 1.1, 18.748], [0.285, 4.432, 22.469], [6.73, 4.527, 18.857], [1.591, 0.953, 18.859], [2.393, 4.853, 17.103], [5.392, 9.788, 18.341], [6.901, 0.871, 18.778], [6.908, 7.931, 20.993], [3.949, 6.199, 16.792], [2.772, 2.688, 20.711], [9.621, 3.094, 16.64], [9.579, 0.948, 18.45], [2.891, 0.742, 15.067], [0.247, 2.679, 20.513], [2.977, 0.94, 17.201], [8.026, 6.182, 20.701], [6.16, 8.532, 12.188], [5.493, 2.694, 20.512], [6.909, 0.936, 20.993], [2.772, 9.687, 20.7], [0.418, 9.738, 18.354], [5.535, 0.938, 22.46], [4.533, 8.463, 13.441], [9.758, 7.385, 16.16], [8.346, 7.929, 22.52], [1.438, 4.543, 18.893], [8.021, 2.688, 20.706], [3.095, 7.94, 22.518], [6.747, 9.916, 16.809], [4.242, 2.688, 22.098], [2.721, 8.924, 13.716], [1.656, 0.936, 20.994], [9.288, 9.113, 17.384], [3.095, 0.935, 22.519], [2.29, 4.954, 15.118], [0.244, 9.688, 20.507], [5.536, 7.937, 22.464], [8.233, 4.702, 17.319], [5.532, 2.668, 18.26], [3.095, 4.44, 22.528], [4.244, 6.187, 22.097], [4.61, 1.676, 14.482], [5.495, 9.682, 20.505], [5.219, 10.029, 14.417], [6.621, 1.549, 14.602], [4.853, 3.978, 14.537], [0.251, 6.182, 20.514], [1.031, 7.883, 18.855], [0.286, 0.931, 22.467], [8.018, 9.684, 20.711], [1.655, 9.758, 14.824], [7.916, 2.325, 15.487], [7.052, 3.035, 16.827], [1.627, 2.773, 16.859], [8.863, 5.607, 15.265], [7.909, 0.038, 12.69], [0.713, 6.05, 16.977], [4.826, 6.523, 14.037], [0.053, 6.034, 18.706], [6.043, 7.888, 18.76], [6.423, 5.718, 16.595], [4.504, 4.928, 12.999], [1.983, 6.477, 11.724], [8.756, 0.8, 15.817], [7.036, 10.214, 15.013], [0.574, 0.382, 13.772], [5.04, 5.542, 15.511], [8.253, 0.166, 17.534], [1.956, 1.286, 11.45], [0.621, 8.391, 15.32]]}, "run_times": ["melt and quench of 2 cells with the learned potential PET-MAD, 64 runs (164 atoms): 2,020 to 6,448 s each on 4 vCPUs (AMD EPYC, Intel Xeon).", "r²SCAN relaxation, 128 runs (164 atoms): 102 to 666 s each on 16 vCPUs (AMD EPYC, Intel Xeon).", "HSE06 single point, 4 runs (164 atoms): 408 to 1,128 s each on 16 vCPUs (AMD EPYC, Intel Xeon)."]}